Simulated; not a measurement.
{"formula": "CuSb2Xe2F16", "space_group": "P2_1/c", "property": "relaxed structure and formation energy", "method": {"name": "r²SCAN+rVV10", "program": "dft", "known_error": "On crystals of molecules or chains in our tests, it missed measured formation enthalpies by 0.07 eV per atom and volumes by 3% on average; but in 131 F-rich crystals, r²SCAN+rVV10, mostly without a U, made every volume smaller than the measured one, by 6% on average. Its competing phases and elements may have used any of our builds. Put on one zero, their energies agreed within 0.13 meV per atom in nine of ten, but about one magnetic run in fifty ended in another state."}, "notes": ["The values with spin–orbit coupling rest on a further run, with no atom moved and the spins started along c. All the others leave it out.", "The hull is built from a list of measured and predicted phases of these elements, in the same method. Most of those were relaxed by a learned potential and then loosely by DFT, which in a few left the potential's cell as it was.", "In our tests the cohesive energies of 22 transition metals missed by 0.4 eV per atom on average, and a compound carries its elements' errors in proportion.", "A label such as F1 counts that element's sites, in the structure's order.", "Our list of phases has no other structure of this formula, so none was compared.", "Without a U, the gap in r²SCAN+rVV10 of a compound with moments on an open d shell can be several times too narrow.", "r²SCAN+rVV10 can choose the wrong magnetic order, or give one to a crystal that really has none."], "caution": "Some of these results are doubtful; see the notes after them.", "values": {"formation_energy_eV_per_atom": -1.895, "energy_above_hull_meV_per_atom": 3, "cohesive_energy_eV_per_atom": 3.03, "band_gap_eV": 1.24, "gap_is_direct": true, "least_direct_gap_eV": 1.24, "density_g_per_cm3": 4.18, "volume_Å3_per_atom": 16.53, "magnetic_order": "ferromagnetic", "kind_of_order_is_decided_in_this_method": false, "net_moment_μB_per_formula_unit": 1.0, "formation_energy_with_spin_orbit_eV_per_atom": -1.898, "band_gap_with_spin_orbit_eV": 1.24, "dimensions_of_bonding": 1, "is_polar": false, "nearest_neighbours_Å": {"Cu–F": 1.87, "Sb–F": 1.88, "Xe–F": 1.94}, "neighbours": {"Cu": "6 F (2 at 1.87, 2 at 1.97 and 2 at 2.24 Å) [CuF₆ octahedron, uneven bonds, angles 83 to 97°]", "Sb": "6 F (4 at 1.88, 1 at 1.92 and 1 at 1.97 Å) [SbF₆ octahedron, angles 86 to 94°]", "Xe": "2 F at 1.94 and 2.13 Å (177° apart)", "F1": "1 Xe at 1.94 Å", "F2": "1 Cu at 1.87 Å and 1 Xe at 2.13 Å (Cu–F–Xe 156°)", "F3, F6, F7 and F8": "1 Sb at 1.88 Å", "F4": "1 Sb at 1.97 Å and 1 Cu at 1.97 Å (Sb–F–Cu 135°)", "F5": "1 Sb at 1.92 Å and 1 Cu at 2.24 Å (Sb–F–Cu 132°)"}, "shortest_distances_of_other_pairs_Å": {"Cu–Sb": 3.64}, "lowest_mixture_of_other_formulas": [{"formula": "SbXeF7", "space_group": "P2_1/c", "share_of_atoms": 0.686, "formation_energy_eV_per_atom": -1.894, "structure_is_from": "the Materials Project"}, {"formula": "CuF3", "space_group": "R-3c", "share_of_atoms": 0.152, "formation_energy_eV_per_atom": -1.698, "structure_is_from": "our own calculations"}, {"formula": "CuSb2F12", "space_group": "P-1", "share_of_atoms": 0.143, "formation_energy_eV_per_atom": -2.366, "structure_is_by_analogy": true}, {"formula": "Xe", "space_group": "P6_3/mmc", "share_of_atoms": 0.019, "formation_energy_eV_per_atom": -0.171, "structure_is_from": "the Materials Project"}], "energy_above_that_mixture_meV_per_atom": 3}, "structure": {"cell": {"a": 5.477, "b": 13.939, "c": 9.114, "beta": 94.08}, "sites": [["Cu", "2a", 0, 0, 0], ["Sb", "4e", 0.491, 0.0773, 0.7493], ["Xe", "4e", 0.0059, 0.168, 0.3437], ["F", "4e", 0.0652, 0.2468, 0.5184], ["F", "4e", 0.0701, 0.5863, 0.3511], ["F", "4e", 0.1819, 0.0667, 0.6474], ["F", "4e", 0.1915, 0.5853, 0.6362], ["F", "4e", 0.3402, 0.0725, 0.9325], ["F", "4e", 0.3474, 0.5863, 0.9249], ["F", "4e", 0.4799, 0.2117, 0.7623], ["F", "4e", 0.4639, 0.0563, 0.2454]], "relaxed_in": "r²SCAN+rVV10", "before_relaxation": {"source": "a measured one from the Crystallography Open Database", "space_group": "P2_1/c", "cell": {"a": 5.583, "b": 14.741, "c": 9.118, "beta": 90.98}, "sites": [["Cu", "2a", 0, 0, 0], ["Sb", "4e", 0.4897, 0.0821, 0.7514], ["Xe", "4e", 0.0021, 0.1683, 0.3362], ["F", "4e", 0.0269, 0.25, 0.4977], ["F", "4e", 0.0286, 0.5814, 0.3459], ["F", "4e", 0.2039, 0.0795, 0.6416], ["F", "4e", 0.2275, 0.5825, 0.6263], ["F", "4e", 0.3099, 0.0674, 0.9237], ["F", "4e", 0.3272, 0.5973, 0.9129], ["F", "4e", 0.4734, 0.2057, 0.7796], ["F", "4e", 0.4827, 0.0436, 0.2595]]}}, "measured": ["Measured at 200 K: a = 5.583 Å, b = 14.741 Å, c = 9.118 Å and β = 90.98° (Inorganic Chemistry, 2008; COD 4304691). The relaxed volume is 7.5% smaller. In the measured cell, the relaxed fractional coordinates put every atom within 0.29 Å of its measured place."], "notes_on_the_results": {"notes": ["DFT reaches this structure both by itself and after a learned potential has taken the relaxation's first steps. No distortion of lower symmetry was looked for, except any that an order of spins or orbitals brings, so the crystal may be unstable against one.", "The lowest orders that were compared lie within 1 meV per magnetic atom of each other, so in this method the crystal would order only below about 10 K, if at all, unless other pairs of spins couple more strongly.", "Its volume ends 7% smaller than in the measured structure from which it began. The calculation leaves out thermal and zero-point expansion.", "Through its 6 F, Cu shares corners with 4 Sb. Through its 6 F, Sb shares corners with 2 Cu. That count leaves out Xe.", "The strongest bonds, judged by their lengths, form chains, and the shortest contact between those is F–F at 2.74 Å.", "The formation energy is relative to fcc Cu, rhombohedral Sb, Xe atoms and F₂ molecules.", "The relaxed crystal is itself among the listed phases, one from the Materials Project, and the Materials Project or the COD lists a sample in its space group.", "The magnetic order is undecided, since the lowest states are too close to rank with confidence.", "The band gap is direct, at Γ. Both edges of the gap belong to the minority spin."]}, "run_times": {"relaxation_and_ground_state": ["The learned potential PET-MAD, first guess at the structure, which DFT may not use (42 atoms): 39 s on 4 vCPUs (AMD EPYC).", "r²SCAN+rVV10 single point, 10 runs: from 12 s (42 atoms, 16 k-points, light settings) to 37 s (84 atoms, 12 k-points, spin-polarised, light settings) on 16 vCPUs (AMD EPYC), summing to 3.7 min.", "r²SCAN+rVV10 relaxation, 6 runs (spin-polarised): from 59 s (42 atoms, 12 k-points, 10 steps) to 3.5 min (84 atoms, 36 k-points, 2 steps) on 16 vCPUs (AMD EPYC), summing to 9.1 min.", "r²SCAN+rVV10 single point with band energies, 3 runs (42 atoms, spin-polarised): from 26 s (12 k-points, bands at 12 k-points) to 91 s (72 k-points, bands at 49 k-points) on 16 vCPUs (AMD EPYC), summing to 2.9 min.", "r²SCAN+rVV10+SOC single point with band energies (42 atoms, 12 k-points, bands at 12 k-points): 79 s on 16 vCPUs (AMD EPYC).", "Together these used 4.6 vCPU-hours."]}}